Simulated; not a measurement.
{"formula": "Ca2Rh4SbAs3", "space_group": "P-4m2", "property": "electric field gradients and quadrupole couplings", "method": {"name": "r²SCAN", "program": "dft", "known_error": "In our tests on 74 crystals, 83 quadrupole couplings of various elements lay typically 10% from the measured ones, and within 25% four times in five, though small ones can be far off."}, "notes": ["The gradients are for atoms at rest. Vzz is the tensor's principal value of largest size. A coupling is the size of eQVzz/h, for the isotope's tabulated quadrupole moment Q (Stone, IAEA, INDC(NDS)-0833, 2021). A site's number counts its element's sites in the structure's order.", "Spin–orbit coupling is left out, which can move the gradients at and beside Sb. In our tests it moved some heavy elements' by next to nothing, and Bi's in Bi₂Se₃ by over half."], "caution": "Some of these results are doubtful; see the notes after them.", "values": {"sites": {"Ca": {"Vzz_1e21_V_per_m2": 0.81, "asymmetry": 0.51, "isotope": "43Ca", "quadrupole_coupling_size_MHz": 0.796, "highest_NQR_line_MHz": 0.166}, "Rh1": {"Vzz_1e21_V_per_m2": -1.52, "asymmetry": 0.0}, "Rh2": {"Vzz_1e21_V_per_m2": -1.44, "asymmetry": 0.0}, "Rh3": {"Vzz_1e21_V_per_m2": -3.81, "asymmetry": 0.03}, "Sb": {"Vzz_1e21_V_per_m2": -20.7, "asymmetry": 0.0, "isotope": "121Sb", "quadrupole_coupling_size_MHz": 272, "highest_NQR_line_MHz": 81.7}, "As1": {"Vzz_1e21_V_per_m2": -10.3, "asymmetry": 0.0, "Vzz_axis": "along c", "isotope": "75As", "quadrupole_coupling_size_MHz": 77.1, "highest_NQR_line_MHz": 38.6}, "As2": {"Vzz_1e21_V_per_m2": -6.03, "asymmetry": 0.01, "Vzz_axis": "along c (towards a neighbouring Rh)", "isotope": "75As", "quadrupole_coupling_size_MHz": 45.4, "highest_NQR_line_MHz": 22.7}}}, "structure": {"cell": {"a": 4.224, "c": 10.446}, "sites": [["Ca", "2g", 0, 0.5, 0.242], ["Rh", "1a", 0, 0, 0], ["Rh", "1b", 0.5, 0.5, 0], ["Rh", "2g", 0, 0.5, 0.64], ["Sb", "1c", 0.5, 0.5, 0.5], ["As", "1d", 0, 0, 0.5], ["As", "2g", 0, 0.5, 0.8702]], "relaxed_in": "r²SCAN", "starting_structure": "a calculated one from the Alexandria database"}, "ground_state": {"method": "r²SCAN", "program": "dft", "energy_above_hull_meV_per_atom": 84, "magnetic_order": "none"}, "notes_on_the_results": {"notes": ["By Löwdin's projections, As1's p orbital along the axis of Vzz holds 1.32 electrons, and the two across it 1.10 each on average; As2's p orbital along the axis of Vzz holds 1.23 electrons, and the two across it 1.20 each on average. These counts move charge from anions to cations, so they compare only between sites with like neighbours, and to about 0.03 electron. In our tests such counts followed large changes of a gradient, but not always those of about 10%.", "At Ca, Rh1, Rh2, Rh3 and Sb, a coarser mesh of k-points may change the gradient by up to a quarter, or by 0.04 × 10²¹ V/m² where it is small."]}, "run_times": {"this_property": ["r²SCAN single point with electric field gradients (10 atoms, 2,250 k-points): 35 s on 16 vCPUs (AMD EPYC).", "r²SCAN single point with electric field gradients (10 atoms, 968 k-points): 55 s on 4 vCPUs (AMD EPYC).", "r²SCAN single point (10 atoms, 486 k-points): 47 s on 4 vCPUs (AMD EPYC).", "Together these used 16 vCPU-minutes."]}}